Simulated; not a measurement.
{"formula": "FrCoTiOF5", "space_group": "Imma", "property": "magnetic ground state among collinear orders", "method": {"name": "r²SCAN+U (U = 2.3 eV on Co and 1.4 eV on Ti)", "program": "dft", "known_error": "On oxides and halides with a U in our tests, it told rightly whether a magnet has a net moment or is an antiferromagnet in 158 of 184, missed measured ordered moments by 0.3 μB on average, and gave an order to 10 of 11 that really have none."}, "notes": ["The moments are spins alone, and a site's is that within a sphere whose radius is about 0.4 of its atom's shortest bond.", "The values with spin–orbit coupling rest on a further run, with no atom moved and the spins started along c. All the others leave it out.", "Nearly all the compounds of Fr from which the hull is built are copies of like elements' compounds, so a missing competing phase is likelier than usual.", "In our tests on five chlorides and bromides, the gap in r²SCAN with a U was up to 1.5 eV too narrow. We have tested no fluoride, whose gap may be several eV too narrow."], "caution": "Some of these results are doubtful; see the notes after them.", "structure": {"cell": {"a": 7.257, "b": 7.466, "c": 10.472}, "sites": [["Fr", "4e", 0, 0.25, 0.6155], ["Co", "4a", 0, 0, 0], ["Ti", "4c", 0.25, 0.25, 0.25], ["O", "4e", 0, 0.25, 0.2889], ["F", "4e", 0, 0.25, 0.9291], ["F", "16j", 0.2107, 0.0659, 0.1224]], "relaxed_in": "r²SCAN+U (U = 2.3 eV on Co and 1.4 eV on Ti)", "starting_structure": "a guess, made by putting other elements into another crystal's structure, with its cell estimated from like compounds, by learned potentials and a fit to DFT's volumes"}, "values": {"magnetic_order": "antiferromagnetic", "kind_of_order_is_decided_in_this_method": true, "net_moment_μB_per_formula_unit": 0.0, "site_moments_μB": {"Co": [2.63, -2.63]}, "with_spin_orbit": {"sizes_of_spin_moments_μB": {"Co": 2.63}}, "without_it_on_the_same_k_points": {"sizes_of_spin_moments_μB": {"Co": 2.63}}, "list_of_orders": [{"order": "the ground state's order (spins opposed in all of the Co–Co pairs at 3.73 Å, none at 6.37 Å and none at 7.26 Å)", "energy_meV_per_magnetic_atom": -10.2}, {"order": "spins opposed in all of the Co–Co pairs at 3.73 Å, half at 6.37 Å and all at 7.26 Å", "energy_meV_per_magnetic_atom": -10.1}, {"order": "spins opposed in all of the Co–Co pairs at 3.73 Å, all at 6.37 Å and none at 7.26 Å", "energy_meV_per_magnetic_atom": -9.8}, {"order": "spins opposed in half of the Co–Co pairs at 3.73 Å, half at 6.37 Å and none at 7.26 Å", "energy_meV_per_magnetic_atom": -5.2}, {"order": "parallel spins", "energy_meV_per_magnetic_atom": 0}]}, "ground_state": {"method": "r²SCAN+U", "program": "dft", "energy_above_hull_meV_per_atom": 17}, "notes_on_the_results": {"notes": ["By their coarse meshes of k-points, the list's energies can be several meV off.", "Spins are opposed in all of the Co–Co pairs at 3.73 Å. The spins form alternating (010) layers, 3.7 Å apart.", "This is the lowest state found from ten collinear starts. The list's distances and energies, per Co, are from rougher runs with fewer k-points, on the structure relaxed from parallel spins. With the full k-points, and relaxed only where that promised a gain, this state lies 10.2 meV per Co below parallel spins. Relaxing this order promised next to no gain, so its structure is the one to which the parallel start relaxed. The list leaves out further states, from −5.1 up.", "The electrons with a U may settle in several states, and this is the lowest that a search found in this cell."]}}